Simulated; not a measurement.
{"formula": "ScCo2Ga3", "space_group": "P6/mmm", "property": "electric field gradients and quadrupole couplings", "method": {"name": "r²SCAN", "program": "dft", "known_error": "In our tests on 74 crystals, none a known magnet or with a U, 83 quadrupole couplings lay typically 10% from the measured ones, but small ones can be far off, and in four salts with nearly degenerate d orbitals Fe's Mössbauer splittings were mostly 1.6 to 3 times too large."}, "notes": ["The gradients are for atoms at rest. Vzz is the tensor's principal value of largest size. A coupling is the size of eQVzz/h, for the isotope's tabulated quadrupole moment Q (Stone, IAEA, INDC(NDS)-0833, 2021).", "The remaining notes are on the crystal's structure and ground state.", "r²SCAN puts the magnetic metals Cr, Fe and Co too low in energy beside many of their compounds, so one that has been made can seem unstable, most of all where that element is among its competing phases.", "r²SCAN can give a metal moments that are too large, or that the real one lacks, and can choose the wrong order."], "caution": "Some of these results are doubtful; see the notes after them.", "values": {"sites": {"Sc": {"Vzz_1e21_V_per_m2": 4.82, "asymmetry": 0.0, "isotope": "45Sc", "quadrupole_coupling_size_MHz": 25.7, "highest_NQR_line_MHz": 5.5}, "Co": {"Vzz_1e21_V_per_m2": 4.46, "asymmetry": 0.0, "isotope": "59Co", "quadrupole_coupling_size_MHz": 45.3, "highest_NQR_line_MHz": 9.7}, "Ga": {"Vzz_1e21_V_per_m2": -10.5, "asymmetry": 0.67, "Vzz_axis": "along c", "isotope": "69Ga", "quadrupole_coupling_size_MHz": 43.3, "highest_NQR_line_MHz": 23.2}}}, "structure": {"cell": {"a": 5.092, "c": 3.899}, "sites": [["Sc", "1a", 0, 0, 0], ["Co", "2c", "1/3", "2/3", 0], ["Ga", "3g", 0.5, 0, 0.5]], "relaxed_in": "r²SCAN", "starting_structure": "a calculated one from the Alexandria database"}, "ground_state": {"method": "r²SCAN", "program": "dft", "energy_above_hull_meV_per_atom": 106, "magnetic_order": "ferrimagnetic"}, "notes_on_the_results": {"notes": ["At Sc and Co, a coarser mesh of k-points may change the gradient by up to a quarter, or by 0.04 × 10²¹ V/m² where it is small.", "The gradients are those of the magnetic state, whose order, uneven filling of the orbitals or slight distortion can give a site a gradient or an asymmetry that the structure's symmetry forbids. Where it makes a site's atoms differ, the largest is given. Vzz runs from +4.08 to +4.46 at Co. An NQR line leaves out the hyperfine field of that order, which would split it.", "The remaining notes are on the crystal's structure and ground state.", "Another structure of this formula, one from Alexandria in space group Cmcm, lies 31 meV per atom below the crystal."]}, "run_times": {"this_property": ["r²SCAN single point with electric field gradients, 2 runs (12 atoms, spin-polarised): 26 s (1,352 k-points) and 27 s (700 k-points) on 16 vCPUs (AMD EPYC).", "r²SCAN single point (12 atoms, 700 k-points, spin-polarised): 67 s on 16 vCPUs (Intel Xeon).", "Together these used 32 vCPU-minutes."]}}